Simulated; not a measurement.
{"formula": "CaReBr6", "space_group": "R-3", "property": "refractive index and optical absorption", "method": {"name": "r²SCAN+rVV10 by independent particles, moved to HSE06's gap, without excitons, local fields, phonons or spin–orbit coupling", "program": "dft", "known_error": "We have no test on magnets, and in our tests on 54 other crystals with direct gaps over 1.2 eV, it missed the refractive index measured below the gap by 3% on average."}, "notes": ["In a magnet one shift for all transitions is crude, and those within an ion's own shell, which colour many such crystals, are missing. If p, d or f levels of Re form a band edge, spin–orbit coupling mixes them, which can brighten a weak or forbidden transition, though not one that parity forbids, and can shrink the spread between polarisations.", "Spin–orbit coupling, which is left out, may change the gap and this spectrum.", "The onsets share the error of HSE06's gap. In our one test on a magnet of a 4d or 5d metal HSE06's gap was about 2 eV wider than the measured one, and in 44 magnetic insulators of 3d metals it missed by 0.7 eV on average.", "The remaining notes are on the crystal's structure and ground state.", "Without a U, the gap in r²SCAN+rVV10 of a compound with moments on an open d shell can be several times too narrow.", "With spin–orbit coupling a gap in r²SCAN+rVV10 is usually too narrow, so it needn't be nearer the real one than the gap without.", "The magnetic orders were compared without spin–orbit coupling, which is strong on Re, and can change which is lowest.", "r²SCAN+rVV10 can choose the wrong magnetic order, or give one to a crystal that really has none."], "caution": "Some of these results are doubtful; see the notes after them.", "values": {"refractive_index_at_long_wavelengths": 2.15, "electronic_permittivity": 4.61, "refractive_index_at_589_nm": 2.3, "refractive_index_at_589_nm_by_polarisation": {"across c": 2.29, "along c": 2.32}, "birefringence_at_long_wavelengths": 0.021, "birefringence_at_589_nm": 0.046, "abbe_number": null, "onset_of_direct_absorption_at_1_per_μm_eV": 2.62, "onset_above_band_gap_eV": 0.12, "onset_of_direct_absorption_at_10_per_μm_eV": 2.85, "direct_absorption_at_589_nm_per_μm": 0, "efficiency_of_an_ideal_solar_cell_0.5_μm_thick_by_direct_absorption_percent": 9.9}, "structure": {"cell": {"a": 6.622, "c": 18.353}, "sites": [["Ca", "3a", 0, 0, 0], ["Re", "3b", 0, 0, 0.5], ["Br", "18f", 0.0254, 0.3241, 0.4218]], "relaxed_in": "r²SCAN+rVV10", "starting_structure": "a calculated one from the Alexandria database"}, "ground_state": {"method": "r²SCAN+rVV10", "program": "dft", "energy_above_hull_meV_per_atom": 38, "magnetic_order": "antiferromagnetic"}, "notes_on_the_results": {"notes": ["Every transition is moved up by 0.92 eV, which makes the least direct gap 2.53 eV, as in HSE06. The band gap in HSE06 is 2.49 eV, and without phonons nothing is absorbed between the two.", "The transition across r²SCAN+rVV10's least direct gap is forbidden or nearly so: its Kane energy 2|p|²/m is under 0.01 eV. The first transition at that point whose mean Kane energy is 1 eV or more lies 2.97 eV higher.", "Some polarisation reaches 1 per μm at 2.60 eV, and at 2.70 eV all of them do, a spread of 0.10 eV. By axis, it is first reached at 2.63 eV across c and 2.61 eV along c.", "Up to 10 eV, the mean ε₂, smoothed by 0.1 eV, has 5 peaks, of which the lowest in energy and the most prominent are 2.2 at 2.9 eV, 3.8 at 3.8 eV, 3.1 at 5.5 eV and 6.4 at 7.3 eV.", "The mean index rises by 0.2179 from 656 to 486 nm, for an Abbe number of 6.0, which doesn't count, since the crystal absorbs at or near those wavelengths.", "Sunlight (AM1.5G) offers 6.3 mA/cm² above the band gap of 2.49 eV, of which a film 500 nm thick on a mirror, with no reflection at its front, absorbs 4.9. With only the radiative loss of a perfect absorber with that gap, a film's efficiency would be 9.9%.", "The order of its spins splits polarisations that the given structure makes alike, so the spread of the onsets is unsure, and the birefringence may owe something to that order."]}, "run_times": {"this_property": ["HSE06 single point with band energies (16 atoms, 18 k-points, bands at 6 k-points, spin-polarised): 35 s on 16 vCPUs (AMD EPYC).", "r²SCAN+rVV10 single point with independent-particle optics (16 atoms, 100 k-points, 169 bands, k·p interpolation between the k-points, spin-polarised): 1.7 min on 16 vCPUs (Intel Xeon).", "r²SCAN+rVV10 single point with independent-particle optics (16 atoms, 100 k-points, 1 k-point for the optics, 50 empty bands, spin-polarised): 2.0 min on 16 vCPUs (Intel Xeon).", "Together these used 69 vCPU-minutes."]}}